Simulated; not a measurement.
{"formula": "MgGa4S7", "space_group": "Pmn2_1", "property": "refractive index and optical absorption", "method": {"name": "r²SCAN by independent particles, moved to HSE06's gap, without excitons, local fields, phonons or spin–orbit coupling", "program": "dft", "known_error": "In our tests on 54 crystals with direct gaps over 1.2 eV, it missed the refractive index measured below the gap by 3% on average, while Abbe numbers were about a quarter too high, and absorption near the edge was often only half the measured."}, "notes": ["The onsets share the error of HSE06's gap. In our tests on 150 semiconductors to which it gave 1 to 4 eV, HSE06 missed the measured gap by 0.3 eV on average, and was up to about 1 eV too narrow in ionic ones.", "The remaining notes are on the crystal's structure and ground state.", "The gap in r²SCAN is typically 20 to 30% too narrow, by our tests."], "values": {"refractive_index_at_long_wavelengths": 2.23, "electronic_permittivity": 4.97, "refractive_index_at_589_nm": 2.33, "refractive_index_at_589_nm_by_polarisation": {"along a": 2.39, "along b": 2.28, "along c": 2.31}, "birefringence_at_long_wavelengths": 0.087, "birefringence_at_589_nm": 0.105, "abbe_number": 18, "onset_of_direct_absorption_at_1_per_μm_eV": 3.64, "onset_above_band_gap_eV": 0.19, "onset_of_direct_absorption_at_10_per_μm_eV": 4.27, "direct_absorption_at_589_nm_per_μm": 0, "efficiency_of_an_ideal_solar_cell_0.5_μm_thick_by_direct_absorption_percent": 0.8}, "structure": {"cell": {"a": 14.984, "b": 6.208, "c": 6.127}, "sites": [["Mg", "2a", 0, 0.0509, 0], ["Ga", "4b", 0.1203, 0.6382, 0.1337], ["Ga", "4b", 0.2461, 0.8497, 0.6443], ["S", "2a", 0, 0.7892, 0.2967], ["S", "4b", 0.1118, 0.757, 0.7839], ["S", "4b", 0.1168, 0.2844, 0.2194], ["S", "4b", 0.2479, 0.7963, 0.2663]], "relaxed_in": "r²SCAN", "starting_structure": "a guess, made by putting other elements into another crystal's structure, and relaxing or resizing it with learned potentials"}, "ground_state": {"method": "r²SCAN", "program": "dft", "energy_above_hull_meV_per_atom": 79, "magnetic_order": "none"}, "notes_on_the_results": {"notes": ["Every transition is moved up by 0.57 eV, which makes the least direct gap 3.51 eV, as in HSE06. The band gap in HSE06 is 3.45 eV, and without phonons nothing is absorbed between the two.", "The transition across r²SCAN's least direct gap, at Γ, is allowed: its Kane energy 2|p|²/m is 1.67 eV, as a mean over polarisations (0.00 along a, 0.06 along b and 4.9 along c). That is summed over the 2 transitions within about 0.03 eV of the lowest. Another strong transition lies only 0.14 eV higher, and isn't counted.", "Some polarisation reaches 1 per μm at 3.54 eV, and at 3.91 eV all of them do, a spread of 0.37 eV. By axis, it is first reached at 3.66 eV along a, 3.91 eV along b and 3.54 eV along c.", "Up to 11 eV, the mean ε₂, smoothed by 0.1 eV, has a peak of 8.6 at 7.1 eV."]}, "run_times": {"this_property": ["HSE06 single point with band energies (24 atoms, 18 k-points, bands at 8 k-points): 40 s on 32 vCPUs (AMD EPYC).", "r²SCAN single point with independent-particle optics (24 atoms, 32 k-points, 16-point k-mesh for the optics, 209 bands, k·p interpolation between the k-points): 5.3 min on 4 vCPUs (Intel Xeon).", "r²SCAN single point with independent-particle optics (24 atoms, 32 k-points, 1 k-point for the optics, 47 empty bands): 94 s on 4 vCPUs (Intel Xeon).", "Together these used 49 vCPU-minutes."]}}